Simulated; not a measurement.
{"formula": "Sr6Pd2N", "space_group": "P2_1/c", "property": "Bader charges", "method": {"name": "r²SCAN, with Bader's analysis of the density", "program": "our DFT code", "known_error": "In our tests on over 100 crystals, our DFT code's and VASP's mean charges of an element differed by 0.01 e in the median, and by about 0.3 e at most, in perchlorates, where our DFT code's match a calculation with all the electrons."}, "notes": ["Sites are numbered by element in the order of the structure's list, and are given only where an element's atoms differ by 0.05 e or more.", "A Bader charge is not an oxidation state: in a salt it's usually smaller, and in an alloy it also counts how the atoms share the space.", "Our own script averages the atoms' charges, and gives any maximum of the density on a bond between two like atoms of a non-metal or metalloid to those atoms."], "caution": "Some of these results are doubtful; see the notes after them.", "structure": {"cell": {"a": 7.153, "b": 8.009, "c": 12.401, "beta": 124.46}, "sites": [["Sr", "4e", 0.1147, 0.0385, 0.2364], ["Sr", "4e", 0.2122, 0.7074, 0.0601], ["Sr", "4e", 0.3615, 0.156, 0.061], ["Pd", "4e", 0.2885, 0.1045, 0.751], ["N", "2a", 0, 0, 0]], "relaxed_in": "r²SCAN", "starting_structure": "a calculated one from the Alexandria database"}, "values": {"mean_charges_e": null}, "ground_state": {"method": "r²SCAN", "program": "our DFT code", "energy_above_hull_meV_per_atom": 29, "magnetic_order": "ferromagnetic", "kind_of_order_is_decided_in_this_method": false}, "notes_on_the_results": {"notes": ["A run for this analysis departs from the ground state's: a moment differs by 0.43 μB. So one of the two isn't converged, or they are in different states. For that reason its figures, which follow, don't count as the crystal's values.", "Bader charges, in e, as each element's mean: Sr +1.14, Pd −2.41 and N −2.03.", "Where an element's atoms differ, their charges by site are: Sr1 +1.12, Sr2 +1.13 and Sr3 +1.18.", "The atoms' regions have mean volumes, in Å³, of: Sr 26.4, Pd 56.6 and N 21.6.", "The remaining notes are on the crystal's structure and ground state.", "The magnetic order is undecided, since no order with opposed spins was tried. DFT often gives a metal weak moments that the real one lacks, so this one's may not be real."]}, "run_times": {"this_property": ["Our DFT code, r²SCAN single point with Bader charges, 2 runs (18 atoms, 144 k-points, spin-polarised): 3.2 to 4.2 min each on 16 vCPUs (AMD EPYC)."]}}